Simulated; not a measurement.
{"formula": "HfNi6Si4", "space_group": "P-6m2", "property": "plasma frequency and Fermi velocity", "method": {"name": "r²SCAN", "program": "The DFT code and BoltzTraP2 26.3.1", "known_error": "In our tests on 28 metals, its plasma frequencies missed the measured ones by 13% in the median and were mostly too high, most of all in the magnets Fe and FeSn, at 1.7 and 2.6 times the measured."}, "notes": ["BoltzTraP2 interpolated the bands from 140 irreducible k-points. The sums over the Fermi surface are at 300 K, without spin–orbit coupling. The plasma frequency is Drude's, unscreened. All electrons are taken to have one mean free path λ, which isn't calculated. Correlations that make electrons heavier are left out."], "values": {"plasma_frequency_eV": 3.15, "rms_fermi_velocity_1e5_m_per_s": 2.44, "resistivity_times_mean_free_path_1e-16_ohm_m2": 15.0, "lowest_plasma_frequency_eV": 2.92, "highest_plasma_frequency_eV": 3.57, "resistivity_times_mean_free_path_along_best_axis_1e-16_ohm_m2": 11.5, "resistivity_times_mean_free_path_along_worst_axis_1e-16_ohm_m2": 17.7}, "structure": {"cell": {"a": 6.523, "c": 3.567}, "sites": [["Hf", "1a", 0, 0, 0], ["Ni", "3j", 0.5346, 0.4654, 0], ["Ni", "3k", 0.2012, 0.7988, 0.5], ["Si", "1c", "1/3", "2/3", 0], ["Si", "3k", 0.8074, 0.1926, 0.5]], "relaxed_in": "r²SCAN", "starting_structure": "a calculated one from the Alexandria database"}, "ground_state": {"method": "r²SCAN", "program": "dft", "energy_above_hull_meV_per_atom": 0, "magnetic_order": "none"}, "notes_on_the_results": {"notes": ["The plasma frequency is 2.92 eV in the ab plane and 3.57 along c, with a root mean square of 3.15. On their own k-mesh, these sums have 0.76 states per eV and atom at the Fermi level.", "The resistivity times λ is 17.7 × 10⁻¹⁶ Ω m² in the ab plane and 11.5 along c, with a harmonic mean of 15.0."]}, "run_times": {"this_property": ["r²SCAN single point with band energies (11 atoms, 396 k-points, bands at 56 k-points): 29 s on 4 vCPUs (AMD EPYC).", "r²SCAN single point with band energies, 2 runs (11 atoms, 396 k-points): 13 s (bands at 140 k-points) and 25 s (bands at 320 k-points) on 16 vCPUs (AMD EPYC).", "BoltzTraP2, band interpolation and Boltzmann transport, 2 runs (11 atoms, 6 bands): 4 s (56 irreducible k-points) and 5 s (140 irreducible k-points) on 4 vCPUs (AMD EPYC).", "Together these used 13 vCPU-minutes."]}}